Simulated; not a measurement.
{"formula": "CrMn2Rh", "space_group": "P4/mmm", "property": "relaxed structure and formation energy", "method": {"name": "r²SCAN", "program": "dft", "known_error": "On magnetic metals in our tests, it missed measured formation enthalpies by 0.08 eV per atom and volumes by 2% on average. Its competing phases and elements may have used any of our builds. Put on one zero, their energies agreed within 0.13 meV per atom in nine of ten, but about one magnetic run in fifty ended in another state."}, "notes": ["A learned potential took the relaxation's first steps, and DFT finished it. No distortion of lower symmetry was looked for, except any that an order of spins or orbitals brings, so the crystal may be unstable against one.", "The hull is built from a list of measured and predicted phases of these elements, in the same method. Most of those were relaxed by a learned potential and then loosely by DFT, which in a few left the potential's cell as it was.", "In our tests the cohesive energies of 22 transition metals missed by 0.4 eV per atom on average, and a compound carries its elements' errors in proportion.", "The states at the Fermi level are averaged over about 0.1 eV.", "The formation energy is relative to antiferromagnetic bcc Cr, antiferromagnetic δ-Mn (lower in r²SCAN than its usual form) and fcc Rh.", "r²SCAN puts the magnetic metals Cr, Fe and Co too low in energy beside many of their compounds, so one that has been made can seem unstable, most of all where that element is among its competing phases. In our tests, the formation energies of CoSb, Co₂P, Zr₂Co, HfCo₂, FeGe, FeSi and Cr₃Si lay about 0.1 to 0.2 eV per atom above measured ones, but those of Pt's alloys with Cr or Fe (CrPt₃, FePt, FePt₃ and Fe₃Pt) lay about as far below.", "r²SCAN can give a metal moments that are too large, or that the real one lacks, and can choose the wrong order.", "r²SCAN's large moments on Mn made several metals' volumes over 5% too large in our tests."], "values": {"formation_energy_eV_per_atom": -0.331, "energy_above_hull_meV_per_atom": 7, "cohesive_energy_eV_per_atom": 4.18, "band_gap_eV": 0.0, "states_at_fermi_level_per_eV_per_atom": 0.29, "unenhanced_sommerfeld_coefficient_mJ_per_K2_per_mol_of_atoms": 0.69, "density_g_per_cm3": 7.81, "volume_Å3_per_atom": 14.07, "magnetic_order": "ferrimagnetic", "kind_of_order_is_decided_in_this_method": true, "net_moment_μB_per_formula_unit": 4.68, "dimensions_of_bonding": 3, "is_polar": false, "nearest_neighbours_Å": {"Cr–Mn": 2.64, "Mn–Rh": 2.64}, "neighbours": {"Cr": "8 Mn at 2.64 Å and 4 Rh at 2.95 Å", "Mn": "4 Cr at 2.64 Å, 4 Rh at 2.64 Å and 4 Mn at 2.95 Å", "Rh": "8 Mn at 2.64 Å and 4 Cr at 2.95 Å"}, "shortest_distances_of_other_pairs_Å": {"Cr–Cr": 3.24, "Rh–Rh": 3.24}, "lowest_mixture_of_other_formulas": [{"formula": "Mn2Rh", "space_group": "Cmcm", "share_of_atoms": 0.75, "formation_energy_eV_per_atom": -0.39, "structure_is_from": "Alexandria"}, {"formula": "Cr", "share_of_atoms": 0.25}], "energy_above_that_mixture_meV_per_atom": -38}, "structure": {"cell": {"a": 4.169, "c": 3.237}, "sites": [["Cr", "1a", 0, 0, 0], ["Mn", "2e", 0, 0.5, 0.5], ["Rh", "1c", 0.5, 0.5, 0]], "relaxed_in": "r²SCAN", "before_relaxation": {"source": "a calculated one from the Alexandria database", "space_group": "P4/mmm", "cell": {"a": 4.064, "c": 3.29}, "sites": [["Cr", "1a", 0, 0, 0], ["Mn", "2e", 0, 0.5, 0.5], ["Rh", "1c", 0.5, 0.5, 0]]}}, "notes_on_the_results": {"notes": ["The crystal lies 7 meV per atom above another structure of this formula, one built by analogy with a form of CrMn₂Co, in space group Fm-3m. That structure has a formation energy of −0.338 eV per atom and 14.1 Å³ per atom, and is listed with 4 atoms in its primitive cell. On its own mesh of k-points, that structure's gap is zero in r²SCAN.", "Its electrons could fill whole bands, but these overlap the next by at least 1.90 eV."]}, "run_times": {"relaxation_and_ground_state": ["The learned potential PET-OMat, first guess at the structure, which DFT may not use (4 atoms): 7 s on 4 vCPUs (Intel Xeon).", "r²SCAN single point, 9 runs (spin-polarised): from 7 s (4 atoms, 160 k-points) to 29 s (8 atoms, 384 k-points, light settings) on 4 vCPUs (AMD EPYC), summing to 1.9 min.", "r²SCAN single point, 2 runs (8 atoms, spin-polarised): 9 s (384 k-points, light settings) and 13 s (810 k-points) on 16 vCPUs (AMD EPYC).", "r²SCAN relaxation (4 atoms, 686 k-points, spin-polarised, 8 steps): 96 s on 4 vCPUs (AMD EPYC).", "r²SCAN relaxation, 5 runs (spin-polarised): from 11 s (8 atoms, 360 k-points, 5 steps) to 42 s (8 atoms, 7×7×7 k-mesh, 14 steps) on 16 vCPUs (AMD EPYC), summing to 99 s.", "r²SCAN single point with band energies (4 atoms, 3,718 k-points, bands at 333 k-points, spin-polarised): 11 s on 16 vCPUs (AMD EPYC).", "Together these used 49 vCPU-minutes."]}}